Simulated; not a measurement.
{"formula": "Sr3MgNb2O9", "space_group": "P-3m1", "property": "effective masses", "method": {"name": "r²SCAN without spin–orbit coupling or phonons, as the bare bands' conductivity masses, averaged over each edge's carriers at 300 K", "program": "The DFT code and BoltzTraP2 26.3.1", "known_error": "In our tests against HSE06 with spin–orbit coupling, r²SCAN's mean masses were 8% off for the electrons of 12 semiconductors and 13% off for the holes of nine, which were mostly too light."}, "notes": ["A carrier's mass is the harmonic mean over directions.", "The distance to the next band is the least at one k-point, among the states within 0.1 eV of the edge.", "The remaining notes are on the crystal's structure and ground state.", "In a wide-gap oxide of Ti, V, Nb, Ta, Mo or W, the gap in r²SCAN is typically 0 to 15% below the measured edge of absorption, by our tests."], "values": {"electron_mass_mₑ": 0.88, "electron_masses_by_direction_mₑ": {"in the ab plane": 0.8, "along c": 1.1}, "electron_density_of_states_mass_mₑ": 0.83, "effective_density_of_conduction_states_at_300_K_per_cm3": 1.9e+19, "conduction_bottom_at": "Γ", "distance_to_the_next_conduction_band_eV": 0.11, "hole_mass_mₑ": 1.9, "hole_masses_by_direction_mₑ": {"in the ab plane": 1.9, "along c": 1.9}, "hole_density_of_states_mass_mₑ": 5.5, "effective_density_of_valence_states_at_300_K_per_cm3": 3.2e+20, "valence_top_at": "A", "distance_to_the_next_valence_band_eV": 0.0}, "structure": {"cell": {"a": 5.66, "c": 6.948}, "sites": [["Sr", "1a", 0, 0, 0], ["Sr", "2d", "1/3", "2/3", 0.3323], ["Mg", "1b", 0, 0, 0.5], ["Nb", "2d", "1/3", "2/3", 0.8189], ["O", "3e", 0.5, 0, 0], ["O", "6i", 0.169, 0.831, 0.6717]], "relaxed_in": "r²SCAN", "starting_structure": "a calculated one, made by putting other elements into a structure from the Materials Project or the Crystallography Open Database and relaxing it with the learned potential PET-OMat"}, "ground_state": {"method": "r²SCAN", "program": "dft", "energy_above_hull_meV_per_atom": 11, "magnetic_order": "none"}, "notes_on_the_results": {"notes": ["Three bands meet at the valence top.", "The remaining notes are on the crystal's structure and ground state.", "The crystal lies 11 meV per atom above another structure of this formula, one from our own calculations in space group P-3c1."]}, "run_times": {"this_property": ["r²SCAN single point with band energies (15 atoms, 4×4×4 k-mesh, bands at 38 k-points): 14 s on 4 vCPUs (AMD EPYC).", "r²SCAN single point with band energies, 4 runs (15 atoms, 4×4×4 k-mesh): from 9 s (bands at 254 k-points) to 17 s (bands at 320 k-points) on 16 vCPUs (AMD EPYC), summing to 47 s.", "BoltzTraP2, band interpolation and Boltzmann transport (15 atoms, 7 bands, 485 irreducible k-points): 7 s on 4 vCPUs (Intel Xeon).", "Together these used 14 vCPU-minutes."]}}